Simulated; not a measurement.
{"formula": "CdCr4Se8", "space_group": "F-43m", "property": "plasma frequency and Fermi velocity", "method": {"name": "r²SCAN", "program": "The DFT code and BoltzTraP2 26.3.1", "known_error": "In our tests on 28 metals, its plasma frequencies missed the measured ones by 13% in the median and were mostly too high, most of all in the magnets Fe and FeSn, at 1.7 and 2.6 times the measured."}, "notes": ["BoltzTraP2 interpolated the bands from 73 irreducible k-points. The sums over the Fermi surface are at 300 K, without spin–orbit coupling. The plasma frequency is Drude's, unscreened. All electrons are taken to have one mean free path λ, which isn't calculated. Correlations that make electrons heavier are left out.", "These are the figures of the magnetic order that is given, and can change much with that order.", "The remaining notes are on the crystal's structure and ground state.", "Without a U, r²SCAN can turn an insulating sulfide or selenide with moments into a metal, as r²SCAN did GaV₄S₈ in our tests, though most such metals had no gap in HSE06 either.", "r²SCAN can give a metal moments that are too large, or that the real one lacks, and can choose the wrong order."], "caution": "Some of these results are doubtful; see the notes after them.", "structure": {"cell": {"a": 10.527}, "sites": [["Cd", "4a", 0, 0, 0], ["Cr", "16e", 0.382, 0.382, 0.382], ["Se", "16e", 0.14, 0.14, 0.14], ["Se", "16e", 0.6194, 0.6194, 0.6194]], "relaxed_in": "r²SCAN", "starting_structure": "a calculated one from the Alexandria database"}, "values": {"plasma_frequency_eV": 0.87, "rms_fermi_velocity_1e5_m_per_s": 1.97, "resistivity_times_mean_free_path_1e-16_ohm_m2": 156, "spin_polarisation_of_current_percent": 59}, "ground_state": {"method": "r²SCAN", "program": "dft", "energy_above_hull_meV_per_atom": 43, "magnetic_order": "ferromagnetic"}, "notes_on_the_results": {"notes": ["The mean plasma frequency is 0.78 eV for the majority spin and 0.40 eV for the minority spin, which add in squares. In these sums the two spins have 0.12 and 0.04 states per eV and atom, with root-mean-square velocities of 2.05 and 1.73 × 10⁵ m/s. With one relaxation time, the current's spin polarisation is 59%, in favour of the majority spin.", "In this method it has few carriers, whose number rests on a slight overlap of the bands, so these figures are only rough."]}, "run_times": {"this_property": ["r²SCAN single point with band energies, 5 runs (13 atoms, 7×7×7 k-mesh, spin-polarised): from 9 s (bands at 20 k-points) to 2.2 min (bands at 320 k-points) on 16 vCPUs, summing to 4.9 min.", "BoltzTraP2, band interpolation and Boltzmann transport, 3 runs (13 atoms, 8 bands): from 2 s (20 irreducible k-points) to 3 s (73 irreducible k-points) on 4 vCPUs (AMD EPYC), summing to 7 s.", "Together these used 79 vCPU-minutes."]}}